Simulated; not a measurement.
{"formula": "InSbS4", "space_group": "P2/m", "property": "phonon spectrum", "method": {"name": "harmonic phonons by finite displacements in r²SCAN+rVV10", "program": "The DFT code for the forces and phonopy 4.13 for the interpolation, with our own scripts for the force constants and sums", "known_error": "In our tests of r²SCAN on insulators without moments, the highest optical frequency at Γ, without any longitudinal shift, was typically 1.3% from the measured one (91 crystals) and the entropy at 298 K 1.2% (62), with nine in ten within about 6 and 4%, but one soft polar mode was 30% too low."}, "notes": ["The force constants are from frozen waves at 8 distinct wavevectors, on a superlattice that is at least 7 Å across.", "The LO–TO splitting is from Born charges and ε∞ found by perturbation theory with r²SCAN.", "The optical frequencies at Γ are without the shift of the longitudinal modes.", "The sums over the modes are given whether or not the crystal survives to each temperature, and leave out anharmonicity and thermal expansion.", "An instability between the calculated wavevectors could be missed, as could a weak one to a uniform strain.", "The Debye temperature is that of a Debye spectrum with the same mean frequency, and can lie far from the usual one, which rests on the sound waves.", "The dispersion's lines are in the reciprocal axes of the conventional cell, and run from Γ up to the wave that doubles the primitive cell. A point with * is interpolated, which is least sure for the lowest branches, and can make a real mode imaginary. At ζ = 0 the longitudinal modes have their shift for that direction. On a superlattice under 10 Å across, a low mode with * can be off by half or more, as one was in our test of HfVGe. Here the interpolation may well make the lowest modes too soft.", "Wavevectors q are in the reciprocal axes of the conventional cell.", "The values leave out spin–orbit coupling.", "The remaining notes are on the crystal's structure and ground state.", "Without spin–orbit coupling, a narrow gap in r²SCAN+rVV10 of a compound of Sb, Te, Hg or Tl can be too wide as well as too narrow."], "caution": "Some of these results are doubtful; see the notes after them.", "structure": {"cell": {"a": 6.381, "b": 3.666, "c": 5.909, "beta": 89.8}, "sites": [["In", "1a", 0, 0, 0], ["Sb", "1e", 0.5, 0.5, 0], ["S", "2m", 0.3423, 0, 0.251], ["S", "2n", 0.1817, 0.5, 0.7544]], "relaxed_in": "r²SCAN+rVV10", "starting_structure": "a calculated one from the Alexandria database"}, "values": {"has_imaginary_modes": false, "highest_frequency_cm-1": 358, "optical_frequencies_at_gamma_cm-1": [73, 94, 163, 180, 193, 200, 210, 213, 242, 268, 279, 299, 312, 313, 342], "highest_longitudinal_frequency_at_gamma_cm-1": 353, "frequencies_at_zone_boundary_cm-1": {"q = (0, 0, 1/2)": [26, 28, 46, 72, 93, 161, 184, 186, 201, 210, 222, 236, 269, 273, 300, 309, 314, 358], "q = (1/2, 0, 1/2)": [41, 60, 68, 76, 117, 127, 183, 213, 216, 218, 225, 257, 276, 282, 303, 304, 310, 332], "q = (1/2, 0, 0)": [44, 47, 65, 74, 118, 129, 173, 201, 225, 230, 231, 262, 289, 291, 298, 302, 311, 331], "q = (0, 1/2, 0)": [59, 77, 118, 124, 134, 167, 204, 216, 237, 246, 256, 263, 278, 288, 291, 302, 302, 302], "q = (0, 1/2, 1/2)": [62, 73, 120, 126, 132, 167, 196, 228, 236, 241, 246, 258, 276, 282, 292, 300, 304, 309], "q = (1/2, 1/2, 1/2)": [64, 80, 92, 97, 153, 181, 196, 200, 224, 234, 240, 259, 276, 288, 297, 304, 307, 311], "q = (1/2, 1/2, 0)": [66, 81, 93, 98, 154, 179, 182, 182, 231, 242, 251, 262, 277, 294, 296, 306, 306, 307]}, "dispersion_cm-1": {"(ζ, 0, 0)": {"ζ = 0": [0, 0, 0, 73, 94, 168, 180, 193, 200, 210, 242, 268, 279, 287, 299, 313, 321, 342], "ζ = 1/8": [10, 20, 35, 71, 93, 165, 178, 195, 205, 211, 241, 270, 277, 287, 298, 313, 321, 339], "ζ = 1/4*": [12, 38, 67, 69, 89, 157, 175, 198, 214, 215, 238, 269, 278, 288, 296, 311, 320, 334], "ζ = 3/8*": [29, 55, 59, 81, 98, 144, 173, 201, 221, 225, 234, 266, 284, 289, 295, 309, 313, 331], "ζ = 1/2": [44, 47, 65, 74, 118, 129, 173, 201, 225, 230, 231, 262, 289, 291, 298, 302, 311, 331]}, "(0, ζ, 0)": {"ζ = 0": [0, 0, 0, 73, 95, 163, 180, 200, 210, 213, 242, 268, 279, 297, 299, 312, 313, 342], "ζ = 1/8*": [18, 34, 59, 65, 108, 159, 189, 206, 211, 225, 243, 272, 273, 294, 298, 310, 312, 334], "ζ = 1/4*": [38, 59, 68, 104, 135, 152, 195, 220, 221, 244, 249, 265, 278, 289, 294, 304, 309, 314], "ζ = 3/8*": [52, 70, 96, 127, 140, 159, 199, 228, 233, 236, 257, 271, 276, 288, 293, 296, 304, 305], "ζ = 1/2": [59, 77, 118, 124, 134, 167, 204, 216, 237, 246, 256, 263, 278, 288, 291, 302, 302, 302]}, "(0, 0, ζ)": {"ζ = 0": [0, 0, 0, 73, 94, 163, 180, 193, 200, 210, 213, 242, 268, 280, 299, 313, 314, 353], "ζ = 1/8*": [10, 11, 17, 73, 94, 163, 180, 195, 197, 210, 215, 241, 268, 279, 299, 312, 315, 354], "ζ = 1/4*": [18, 20, 32, 73, 94, 162, 183, 191, 199, 209, 219, 239, 269, 277, 299, 310, 315, 356], "ζ = 3/8*": [24, 26, 42, 72, 93, 162, 185, 186, 201, 209, 221, 237, 269, 275, 300, 310, 314, 358], "ζ = 1/2": [26, 28, 46, 72, 93, 161, 184, 186, 201, 210, 222, 236, 269, 273, 300, 309, 314, 358]}}, "density_of_states": {"bin_width_cm-1": 20, "percent_of_modes": [0, 2, 5, 8, 4, 4, 3, 5, 2, 6, 8, 9, 5, 11, 12, 13, 2, 1]}, "mean_frequency_cm-1": 206, "mean_frequency_by_element_cm-1": {"In": 121, "Sb": 148, "S": 242}, "debye_temperature_of_the_mean_frequency_K": 396, "widest_gap_cm-1": 0, "zero_point_energy_meV_per_atom": 38.4, "vibrational_free_energy_meV_per_atom": {"50 K": 38, "100 K": 34, "200 K": 18, "298 K": -8, "600 K": -130, "1000 K": -351}, "vibrational_entropy_J_per_K_mol_atoms": {"50 K": 3.3, "100 K": 9.5, "200 K": 21.2, "298 K": 29.9, "600 K": 46.4, "1000 K": 59.0}, "isochoric_heat_capacity_J_per_K_mol_atoms": {"50 K": 5.5, "100 K": 12.9, "200 K": 20.4, "298 K": 22.7, "600 K": 24.4, "1000 K": 24.7}, "isochoric_specific_heat_at_298_K_J_per_g_K": 0.373, "mean_on_site_force_constant_N_per_m": {"In": 136, "Sb": 214, "S": 120}, "rms_displacement_along_one_axis_at_298_K_Å": null, "rms_displacement_along_one_axis_at_0_K_Å": null, "rms_displacement_by_axis_at_298_K_Å": null}, "ground_state": {"method": "r²SCAN+rVV10", "program": "dft", "energy_above_hull_meV_per_atom": 66, "magnetic_order": "none"}, "notes_on_the_results": {"notes": ["No mode is imaginary at the wavevectors that were calculated. Between them the interpolation dips to 5i cm⁻¹ in a few modes, which is probably its own error. Calculated directly at q = (1/8, 0, 0), where it gave 5i, the lowest mode is 10 cm⁻¹.", "The zone's boundary is listed only where a wave doubles the cell. The softest mode there has 35% of its kinetic energy on Sb, 33% on In and 32% on S, and moves the atoms mostly along a.", "The spectrum has no gap wider than 6 cm⁻¹.", "The displacements are unsettled and may be far off, and the sums at 50 to 200 K are less sure than the rest, since they rest on the longest waves, which the interpolation makes too soft."]}, "run_times": {"this_property": ["r²SCAN+rVV10 single point (6 atoms, 384 k-points): 17 s on 4 vCPUs (AMD EPYC).", "r²SCAN+rVV10 single point, 65 runs: from 8 s (6 atoms, 384 k-points) to 1.9 min (48 atoms, 77 k-points) on 16 vCPUs (AMD EPYC), summing to 25 min.", "r²SCAN DFPT permittivity and Born charges with their ground state (6 atoms, 168 k-points, further k-points of its own for the field's response): 3.1 min on 4 vCPUs (Intel Xeon).", "phonopy, phonon spectrum and thermal properties from given force constants (6 atoms): 2 s on 4 vCPUs (AMD EPYC).", "phonopy, phonon density of states from given force constants (6 atoms): 2 s on 4 vCPUs (AMD EPYC).", "phonopy, phonon dispersion from given force constants (6 atoms): 2 s on 4 vCPUs (AMD EPYC).", "Together these used 6.8 vCPU-hours."]}}